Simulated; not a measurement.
{"formula": "Ho3CrB7", "space_group": "Cmcm", "property": "surface energy and work function", "of": {"face": "(0 1 0)", "terminations": ["2 B, with Ho at 0.25 Å beneath it as cut", "2 B, with 2 Ho at 0.40 Å beneath it as cut"]}, "method": {"name": "r²SCAN on a slab", "program": "our DFT code", "known_error": "In our r²SCAN tests on four faces of Fe and Ni, work functions were 0.25 to 1.0 eV too low, and Fe's mean surface energy matched measurement; other magnets' are untested."}, "notes": ["The slab was started in the crystal's magnetic order, and no other was tried at the face.", "The surface stress is rough: in our test on one face of a metal, it went from 0.8 to 1.9 N/m with the mesh and the thickness.", "The moments are sizes, for each element's outermost atoms, however deep those lie. Each is within a sphere whose radius is about 0.4 of its atom's shortest bond, so a change in that bond at the face changes the value by that alone.", "The cut breaks 31.3 Ho–B (2.62 to 2.71 Å), 18.8 Ho–Ho (3.43 to 3.60 Å), 6.3 B–B (1.87 Å) and 3.1 Ho–Cr (2.97 Å) bonds per nm², besides 3.1 Ho–B (3.39 Å) contacts, for the two new faces together.", "The slab's two sides differ, so its energy and stress are their means, and any pair of numbers is in the order of the terminations.", "The slab is bare and stoichiometric. A learned potential (PET-OMat) chose its cut and starting positions, from which r²SCAN relaxed it, with its middle held. A reconstruction may have been missed, and no other thickness was tried.", "The remaining notes are on the crystal's structure and ground state.", "Ho is calculated as trivalent, with its 4f electrons held in the core, so their moment and levels are left out. Its PAW file is pslibrary's, regenerated with an added f projector that was set by agreement with VASP.", "r²SCAN can give a metal moments that are too large, or that the real one lacks, and can choose the wrong order."], "structure": {"cell": {"a": 3.434, "b": 15.709, "c": 9.306}, "sites": [["Ho", "4c", 0, 0.2425, 0.25], ["Ho", "8f", 0, 0.1056, 0.5599], ["Cr", "4c", 0, 0.0532, 0.25], ["B", "4c", 0, 0.4581, 0.25], ["B", "8f", 0, 0.2731, 0.5329], ["B", "8f", 0, 0.3691, 0.651], ["B", "8f", 0, 0.4792, 0.5961]], "relaxed_in": "r²SCAN", "starting_structure": "a measured one from the Crystallography Open Database", "slab": {"atoms": 44, "thickness_A": 15.7, "surface_cell": {"a": 3.43, "b": 9.31, "gamma": 90.0}}}, "values": {"mean_surface_energy_J_per_m2": 2.04, "work_function_eV": [3.32, 3.56], "mean_tensile_surface_stress_averaged_over_directions_N_per_m": 3.2, "outer_atoms_move_out_from_slab_middle_A": [{"B": -0.19}, {"B": -0.21}], "moment_within_spheres_of_topmost_atoms_μB": [{"Cr": 1.49}, {"Cr": 1.39}], "their_moment_within_spheres_in_the_crystal_μB": [{"Cr": 1.57}, {"Cr": 1.57}]}, "ground_state": {"method": "r²SCAN", "program": "our DFT code", "energy_above_hull_meV_per_atom": 0, "magnetic_order_without_4f_moments": "antiferromagnetic"}, "run_times": {"this_property": ["The learned potential PET-OMat, first guess at the structure, which DFT may not use (44 atoms): 12 s on 4 vCPUs (AMD EPYC).", "The learned potential PET-OMat, screening and relaxations of candidate slabs, 5 runs: from 8 s (at most 96 atoms) to 6.3 min (at most 200 atoms, 8 faces) on 16 vCPUs (AMD EPYC), summing to 12 min.", "Our DFT code, r²SCAN relaxation in a fixed cell, 3 runs (spin-polarised, cell with vacuum): from 2.5 min (44 atoms, 44 k-points, 5 steps) to 9.9 min (132 atoms, 12 k-points, 7 steps) on 16 vCPUs (Intel Xeon), summing to 17 min.", "Our DFT code, r²SCAN single point, 6 runs (spin-polarised): from 2.2 min (44 atoms, 456 k-points) to 18 min (88 atoms, 64 k-points, cell with vacuum) on 16 vCPUs, summing to 41 min.", "Together these used 19 vCPU-hours.", "These runs were for 3 cuts of its faces together."]}}